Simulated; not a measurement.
{"formula": "HgZn2Te3", "space_group": "Cc", "property": "point defect", "of": {"defect": "Sm on Hg's site"}, "method": {"name": "r²SCAN+rVV10 supercell at one k-point, searched from several starting structures in PBEsol, corrected for its size, and set against HSE06's band edges, with the 4f electrons of Sm held in the core, as many as Sm³⁺ has", "program": "VASP 6.6.1, with our DFT code for the band edges and the permittivity, and pydefect 0.10.1 for the correction", "known_error": "This sort of defect wasn't checked systematically, but donors' levels deeper than 0.1 eV were 0.4 eV from measured ones on average, and anion vacancies' 0.6 eV; any level at which the 4f shell of Sm gains or loses an electron is missing, and so is any charge that needs one; formation energies were 0.5 eV off for Schottky and Frenkel pairs, nearly all in halides, and a like calculation of neutral oxygen vacancies was 0.8 eV off."}, "notes": ["Charges from +1 to −1 were calculated, in a supercell of 48 atoms whose images lie 11.6 Å apart. There, at one mean-value k-point, away from Γ, VASP relaxed twelve defect structures with PBEsol, and then, with r²SCAN+rVV10, the best at each charge that the defect held. A relaxation stops, often at its first step in the second functional, once it is predicted to gain under 4 meV more in the first or 8 meV in the second, and that gain is counted. One that runs out of steps may have up to 50 meV left. The size correction (after Kumagai and Oba) uses a static permittivity of 13.3 to 13.6 by axis.", "The 4f electrons of Sm are held in the core, so any band edge, level or trapping that they would bring is left out.", "The remaining notes are on the crystal's structure and ground state.", "Without spin–orbit coupling, a narrow gap in r²SCAN+rVV10 of a compound of Sb, Te, Hg or Tl can be too wide as well as too narrow.", "With spin–orbit coupling a gap in r²SCAN+rVV10 is usually too narrow, so it needn't be nearer the real one than the gap without."], "caution": "Some of these results are doubtful; see the notes after them.", "structure": {"cell": {"a": 7.609, "b": 13.22, "c": 7.603, "beta": 109.23}, "sites": [["Hg", "4a", 0, 0.0868, 0], ["Zn", "4a", 0.0021, 0.2538, 0.5027], ["Zn", "4a", 0.0018, 0.417, 0.0013], ["Te", "4a", 0.1088, 0.418, 0.3689], ["Te", "4a", 0.1344, 0.2604, 0.871], ["Te", "4a", 0.1372, 0.0925, 0.3911]], "relaxed_in": "r²SCAN+rVV10", "starting_structure": "a calculated one from the Alexandria database"}, "values": {"host_band_gap_eV": 1.44, "stable_charges": [1, -1], "further_charges_may_be_stable": true, "transition_levels": [{"charges": "+1/-1", "above_valence_band_eV": 1.38, "below_conduction_band_eV": 0.06}], "formation_energy_with_fermi_level_at_valence_band_top_eV": {"+1": 1.11, "-1": 3.88}, "formation_energy_with_fermi_level_in_mid_gap_eV": 1.83, "growth_for_these_energies": {"favours_the_defect": "most", "chemical_potentials_from_elements_at_0_K_eV": {"Sm": -3.82, "Hg": 0.0}, "in_equilibrium_with": ["elemental Hg", "solid HgTe from the Materials Project", "solid Sm₂Te₃ from the Materials Project"]}}, "ground_state": {"method": "r²SCAN+rVV10", "program": "our DFT code", "energy_above_hull_meV_per_atom": 4, "magnetic_order": "none"}, "notes_on_the_results": {"notes": ["Aligned by the mean electrostatic potential, HSE06's valence-band top lies 0.23 eV below r²SCAN+rVV10's, and its conduction-band bottom 0.24 eV above r²SCAN+rVV10's, whose gap is 0.97 eV with the supercell's settings. These values leave out spin–orbit coupling, which narrows the ground state's gap by 0.26 eV. Unless it is said below, a deep level stays put while those edges move, so its depth changes by that edge's shift.", "The level (+1/−1) takes more than one electron at once, but there the charge 0 lies 0.05 eV higher by a hydrogen-like estimate, so near that a negative U isn't shown.", "At a charge of +1, it has 4 Te at 2.96 to 3.02 Å, where Hg had 4 Te at 2.81 Å. At a charge of −1, it has 1 Hg at 2.93 Å and 4 Te at 3.02 to 3.06 Å, where Hg had 4 Te at 2.81 Å, and one Hg atom has moved 2.1 Å towards the defect's site.", "The competing phases have Sm only as trivalent, so a real phase with another valence could raise the defect's least cost. These energies put the crystal 4 meV per atom above its competing phases of other formulas, which is within the functional's error, so it is taken as level with them, which narrows the chemical potentials' range or fixes them.", "The level (+1/−1) lies so near the conduction-band bottom that the charge −1 may not be stable. This Sm has its usual valence at a charge of +1, so at −1 the last electrons may be trapped on the host's atoms beside it. Only the nearest neighbours are listed, so longer bonds may be left out."]}, "run_times": {"this_property": ["Our DFT code, r²SCAN single point, 2 runs (12 atoms): 9 s (3×3×3 k-mesh) and 48 s (5×5×5 k-mesh) on 4 vCPUs.", "Our DFT code, r²SCAN single point with band energies (12 atoms, 4×4×4 k-mesh, bands at 94 k-points): 43 s on 4 vCPUs (Intel Xeon 6975P-C).", "Our DFT code, r²SCAN single point with band energies (12 atoms, 4×4×4 k-mesh, bands at 5 k-points): 3 s on one H100 GPU.", "Our DFT code, HSE06 single point (12 atoms, 36 k-points): 3.5 min on 16 vCPUs (Intel Xeon).", "Our DFT code, r²SCAN single point with band energies (12 atoms, 4×4×4 k-mesh, bands at 4 k-points): 14 s on 4 vCPUs (AMD EPYC 9R45).", "Our DFT code, r²SCAN DFPT Γ-point phonons, permittivity and Born charges with their ground state (12 atoms, 4×4×4 k-mesh, further k-points of its own for the field's response): 18 min on 4 vCPUs (Intel Xeon 6975P-C).", "pydefect, finite-size charge corrections, 15 runs: 2 to 3 s each on 4 vCPUs (AMD EPYC), summing to 36 s.", "Its runs, timed or not, include those on the perfect crystal, and any on an element, but not those behind its hull of competing phases."]}}